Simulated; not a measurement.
{"formula": "SrS", "space_group": "Fm-3m", "property": "an insulator's onset of absorption, refractive index and limiting solar efficiency", "method": {"name": "an absorption spectrum, starting from the crystal as relaxed in r²SCAN+rVV10", "program": "dft", "settings": {"gap": "G0W0", "wavelength": 589, "thickness": 500}, "run_in": "r²SCAN+rVV10", "by_quantity": ["optical gap: r²SCAN+rVV10 with independent particles and G₀W₀'s gap, where absorption reaches 1 per μm; by direct transitions alone, 0.53 eV above the indirect gap", "band gap: G₀W₀ from r²SCAN", "birefringence: r²SCAN+rVV10 with independent particles and G₀W₀'s gap, at 589 nm; in size", "birefringence: r²SCAN+rVV10 with independent particles and G₀W₀'s gap, at long wavelengths; in size", "electronic permittivity: r²SCAN+rVV10 with independent particles and G₀W₀'s gap", "refractive index: r²SCAN+rVV10 with independent particles and G₀W₀'s gap, at 589 nm", "refractive index: r²SCAN+rVV10 with independent particles and G₀W₀'s gap, at long wavelengths"], "in_general": "Direct transitions are summed as independent particles, usually on r²SCAN's bands, and all are moved by one shift, to the chosen method's least direct gap. Excitons, local fields, phonons and spin–orbit coupling are left out. Abbe numbers are typically a quarter too high, and absorption near the edge is often only half the measured. The DFT code gives the shifted dielectric function and the gap's transitions, from few k-points, since it interpolates by k·p theory. Our own scripts work out the absorption, indices, Kane energy and a film's limiting efficiency under NREL's ASTM G173 spectrum.", "caveats": ["A shift to G₀W₀'s gap, with no excitons to draw the absorption back down, tends to make the index and its dispersion too low, most where the gap is wide."]}, "notes": ["A shift to G₀W₀'s gap, with no excitons to draw the absorption back down, tends to make the index and its dispersion too low, most where the gap is wide. Our tests of the index and the Abbe number were with HSE06's gap."], "structure": {"cell": {"a": 6.017}, "sites": [["Sr", "4a", 0, 0, 0], ["S", "4b", 0.5, 0.5, 0.5]], "relaxed_in": "r²SCAN+rVV10", "starting_structure": "a measured one from the Crystallography Open Database"}, "values": {"photon_energy_at_which_absorption_reaches_1_per_μm_in_eV": "4.91 (by direct transitions alone, 0.53 eV above the indirect gap)", "height_of_the_onset_of_absorption_above_the_band_gap_in_eV": 0.53, "Kane_energy_of_the_transition_across_the_least_direct_gap_in_eV": 3.93, "spread_of_the_onset_of_absorption_between_polarisations_in_eV": 0, "absorption_coefficient_at_589_nm_in_per_μm": 0, "limiting_solar_efficiency_of_a_film_500_nm_thick_in_%": 0, "refractive_index_at_589_nm": 2.03, "refractive_index_at_589_nm_if_that_lies_below_the_direct_gap": 2.03, "long-wave_refractive_index_by_independent_particles": 1.98, "electronic_permittivity_by_independent_particles": 3.93, "birefringence_at_589_nm": 0, "birefringence_at_589_nm_if_that_lies_below_the_direct_gap": 0, "long-wave_birefringence_by_independent_particles": 0, "Abbe_number": 27.8, "band_gap_by_G₀W₀_to_which_the_spectrum_is_moved_in_eV": 4.38}, "notes_on_the_results": {"notes": ["Optical spectrum by independent particles, in the DFT code with r²SCAN+rVV10, without excitons, local fields, phonons or spin–orbit coupling. Every transition is moved up by 1.59 eV, which makes the least direct gap the same as in G₀W₀ from r²SCAN, 4.91 eV. The band gap in G₀W₀ from r²SCAN is 4.38 eV, and without phonons nothing is absorbed between the two.", "The transition across r²SCAN+rVV10's least direct gap, at X, is allowed: its Kane energy 2|p|²/m is 3.93 eV, as a mean over polarisations. That is summed over the 2 transitions within about 0.03 eV of the lowest.", "Averaged over polarisations, absorption reaches 1 per μm (10⁴ cm⁻¹) at 4.91 eV, which is 0.53 eV above the band gap of 4.38 eV, and 10 per μm at 5.00 eV. At 589 nm (2.10 eV) there is none.", "Up to 12 eV, the mean ε₂ has peaks of 6.5 at 8.3 eV, 6.9 at 9.1 eV and 6.0 at 9.8 eV.", "With the ions held, the mean permittivity is 3.93 in the static limit, for a long-wave index of 1.98. At 589 nm the refractive index is 2.03. The index rises by 0.0373 from 656 to 486 nm, for an Abbe number of 27.8.", "So wide a gap takes little sunlight: a film 500 nm thick would have a limiting efficiency of 0.0%."]}, "run_times": {"this_calculation": ["G₀W₀@r²SCAN quasiparticle energies with their ground state, 6 runs (2 atoms): from 2 s (2×2×2 k-mesh, 132 bands, 100 eV screening cutoff) to 3.3 min (2×2×2 k-mesh, 1,825 bands, 600 eV screening cutoff) on 4 vCPUs (Intel Xeon), summing to 5.0 min.", "r²SCAN+rVV10 single point with independent-particle optics, 2 runs (2 atoms, 7×7×7 k-mesh): 5 s (16 empty bands) and 8 s (1 k-point for the optics, 11 empty bands) on 4 vCPUs (Intel Xeon).", "Together these used 21 vCPU-minutes."]}}